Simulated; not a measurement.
{"formula": "SrBiMnFeO6", "space_group": "R3", "property": "refractive index and optical absorption", "method": {"name": "r²SCAN+U by independent particles, moved to HSE06's gap, without excitons, local fields, phonons or spin–orbit coupling", "program": "dft", "known_error": "We have no test on magnets, and in our tests on 54 other crystals with direct gaps over 1.2 eV, it missed the refractive index measured below the gap by 3% on average."}, "notes": ["In a magnet one shift for all transitions is crude, and those within an ion's own shell, which colour many such crystals, are missing. If p, d or f levels of Bi form a band edge, spin–orbit coupling mixes them, which can brighten a weak or forbidden transition, though not one that parity forbids, and can shrink the spread between polarisations.", "The onsets share the error of HSE06's gap. In our tests on 44 magnetic insulators of 3d metals, HSE06 missed the measured gap, mostly an edge of absorption, by 0.7 eV on average, and was usually too wide.", "Coordinates of k are in the reciprocal axes of the conventional cell.", "The remaining notes are on the crystal's structure and ground state.", "In our tests on oxides, the gap in r²SCAN with a U missed measured ones by 0.5 eV on average, and was about as often too wide as too narrow.", "r²SCAN+U can choose the wrong magnetic order, or give one to a crystal that really has none."], "values": {"refractive_index_at_long_wavelengths": 2.56, "electronic_permittivity": 6.58, "refractive_index_at_589_nm": 2.8, "refractive_index_at_589_nm_by_polarisation": {"across c": 2.8, "along c": 2.79}, "birefringence_at_long_wavelengths": 0.019, "birefringence_at_589_nm": 0.016, "abbe_number": null, "onset_of_direct_absorption_at_1_per_μm_eV": 2.69, "onset_above_band_gap_eV": 0.24, "onset_of_direct_absorption_at_10_per_μm_eV": 3.06, "direct_absorption_at_589_nm_per_μm": 0, "efficiency_of_an_ideal_solar_cell_0.5_μm_thick_by_direct_absorption_percent": 7.9}, "structure": {"cell": {"a": 5.507, "c": 13.349}, "sites": [["Sr", "3a", 0, 0, 0], ["Bi", "3a", 0, 0, 0.4788], ["Mn", "3a", 0, 0, 0.2518], ["Fe", "3a", 0, 0, 0.7533], ["O", "9b", 0.0214, 0.554, 1.0109], ["O", "9b", 0.1139, 0.3425, 0.8399]], "relaxed_in": "r²SCAN+U (U = 1.7 eV on Mn and 2.5 eV on Fe)", "starting_structure": "a calculated one from the Materials Project"}, "ground_state": {"method": "r²SCAN+U", "program": "dft", "energy_above_hull_meV_per_atom": 8, "magnetic_order": "ferromagnetic"}, "notes_on_the_results": {"notes": ["Every transition is moved up by 0.92 eV, which makes the least direct gap 2.66 eV, as in HSE06. The band gap in HSE06 is 2.45 eV, and without phonons nothing is absorbed between the two.", "The transition across r²SCAN+U's least direct gap, at the zone-boundary point k = (0, 0.5, 1), is weak: its Kane energy 2|p|²/m is 0.38 eV, as a mean over polarisations (0.56 across c and 0.03 along c). The first transition at that point whose mean Kane energy is 1 eV or more lies 1.37 eV higher.", "Some polarisation reaches 1 per μm at 2.67 eV, and at 2.82 eV all of them do, a spread of 0.14 eV. By axis, it is first reached at 2.67 eV across c and 2.82 eV along c.", "Up to 10 eV, the mean ε₂, smoothed, has peaks of 7.7 at 3.4 eV, 7.2 at 4.6 eV, 6.9 at 5.6 eV and 5.8 at 7.3 eV.", "The mean index rises by 0.2654 from 656 to 486 nm, for an Abbe number of 6.8, which doesn't count, since the crystal absorbs at or near those wavelengths.", "Sunlight (AM1.5G) offers 6.9 mA/cm² above the band gap of 2.45 eV, of which a film 500 nm thick on a mirror, with no reflection at its front, absorbs 4.0 by direct transitions. With only the radiative loss of a perfect absorber with that gap, a film's efficiency would be 7.9%."]}, "run_times": {"this_property": ["HSE06 single point (10 atoms, 4×4×4 k-mesh, spin-polarised): 26 s on 16 vCPUs (Intel Xeon).", "r²SCAN+U single point with independent-particle optics, 2 runs (10 atoms, 8×8×8 k-mesh, spin-polarised): 41 s (1 k-point for the optics, 30 empty bands) and 3.0 min (43 empty bands) on 16 vCPUs (AMD EPYC).", "Together these used 65 vCPU-minutes."]}}